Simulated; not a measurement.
{"formula": "Y3Mg3RhCuAu", "space_group": "P-6", "property": "optical response and colour of a metal", "method": {"name": "r²SCAN", "program": "dft", "known_error": "In our tests on 21 metals, its reflectance near 633 nm missed the measured one by 4 percentage points in the median, but by 19 to 28 in copper, TiN and AuAl₂, and in an earlier test by 38 in VN."}, "notes": ["The spectrum is that of independent particles, without local fields or spin–orbit coupling. The free electrons' damping isn't calculated, but taken as 0.1 eV. The transitions between bands are smeared by 0.1 eV, and their lifetimes, which would smooth peaks and dips, are left out.", "A reflectance is a flat surface's at normal incidence, and the colour is that of its mirror reflection in daylight. They and ε are means over polarisations. The film is free-standing and has that mean ε, and the sunlight is AM1.5G. The sphere is far smaller than the wavelength, and a value for a range is a mean over photon energy.", "The lowest plasmon is taken as the first energy at which ε₁ rises through zero with an ε₂ under 2, or under 5 if that zero is sharp. The strongest peak of energy loss can lie far higher. Over 8 eV ε₁ often grazes zero, so the plasmon can be many eV wide, and another zero could have counted. Its energy hasn't been tested against measurement."], "values": {"unscreened_plasma_energy_of_free_electrons_eV": 3.44, "least_unscreened_plasma_energy_over_polarisations_eV": 2.69, "polarisation_of_plasmon_and_onset": "along c", "lowest_plasmon_eV": 11.97, "interband_onset_eV": null, "reflectance_percent": {"450 nm": 54, "550 nm": 58, "633 nm": 62, "650 nm": 62}, "permittivity_at_633_nm": {"ε1": -8.2, "ε2": 19}, "interband_ε2": {"0.5 eV": 81, "0.75 eV": 62, "1 eV": 38, "1.25 eV": 21, "1.5 eV": 24, "2 eV": 18, "3 eV": 9.8, "5 eV": 4.8}, "plasmonic_quality_−ε1/ε2_at_633_nm": 0.44, "colour_CIELAB": {"L*": 82, "a*": 1, "b*": 5, "C*": 5}, "sunlight_absorbed_by_an_opaque_piece_percent": 35, "daylight_through_a_10_nm_film_percent": 29, "width_of_hyperbolic_range_eV": 0.0, "absorption_of_a_small_sphere_in_water_um2_per_um3": {"400 to 700 nm": 21, "700 to 1350 nm": 5.3}, "mean_interband_ε2_from_800_to_2500_nm": 41}, "structure": {"cell": {"a": 7.541, "c": 3.931}, "sites": [["Y", "3j", 0.3159, 0.0721, 0], ["Mg", "3k", 0.0901, 0.6648, 0.5], ["Rh", "1b", 0, 0, 0.5], ["Cu", "1c", "1/3", "2/3", 0], ["Au", "1f", "2/3", "1/3", 0.5]], "relaxed_in": "r²SCAN", "starting_structure": "a calculated one from the Open Quantum Materials Database"}, "ground_state": {"method": "r²SCAN", "program": "dft", "energy_above_hull_meV_per_atom": 0, "magnetic_order": "none"}, "notes_on_the_results": {"notes": ["The DFT code found the electrons' ground state again for the spectrum, with its own PAW datasets, at the structure that an earlier build had relaxed. The spectrum's ε₁ includes, at each photon energy, the part from the empty bands above those that are summed, and from the atoms' cores where their datasets allow that.", "The free electrons' plasma energy is 3.44 eV (2.7 across c and 4.6 along c). The plasmon is given for light polarised along c, where the crystal conducts best. With the transitions between bands, the lowest plasmon lies at 11.97 eV, where that polarisation's ε₁ rises through zero and ε₂, with the free electrons' part, is 0.73.", "For light polarised along c, the ε₂ of the transitions between bands is already over 1 at 0.3 eV, the lowest energy that is looked at, so no onset is given. A clear window, in which it stays under 1 just above the plasmon, is looked for only where the plasmon lies under 5 eV.", "At 633 nm, depending on the polarisation, it reflects 64% across c and 60% along c, a contrast of 3 points by the unrounded values.", "Between 0.5 and 5 eV, a small sphere of it in water absorbs with its most prominent peak at 4.32 eV, where its cross-section for each volume is 99 μm² per μm³ and ε is −2.5 + 4.2i. The sphere's plasmon needs ε₁ near −3.5 and a small ε₂."]}, "run_times": {"this_property": ["r²SCAN single point with independent-particle optics (9 atoms, 396 k-points, 79 empty bands, k·p interpolation between the k-points): 27 s on 16 vCPUs (Intel Xeon)."]}}